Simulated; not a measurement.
{"material": "amorphous Sn₃₄Ga₃₃In₃₃ oxide", "nominal_atomic_percent": {"Ga": 12.36, "In": 12.36, "O": 62.55, "Sn": 12.73}, "how_its_cells_were_made": "The learned potential PET-MAD-S 1.6 cooled 6 melts of about 100 atoms (starting temperature 3600 to 4100 K) at 80 to 91 K/ps, with its pressure corrected to DFT's, to 45% of their starting temperature, and then to 300 K in a few ps. VASP, in r²SCAN+rVV10 without spin, then relaxed each glass's atoms and volume at 0 K. Springs kept the hot anions from pairing. So fast a quench leaves more disorder than a real glass has, and the composition may really crystallise or unmix.", "cell": "Number 4 of 6. One cell's values scatter about the glass's.", "atoms_in_the_cell": {"Ga": 13, "In": 13, "O": 63, "Sn": 12}, "structure": {"method": "A learned potential's quench, last relaxed in r²SCAN+rVV10 by our DFT code.", "cubic_cell_side_angstrom": 10.862, "positions_angstrom": {"Ga": [[5.73, 5.02, 7.32], [6.1, 9.11, 4.25], [8.04, 2.79, 8.86], [2.54, 9.15, 3.66], [0.33, 2.26, 8.76], [4.41, 8.93, 6.72], [3.38, 10.33, 9.08], [6.45, 2.33, 0.46], [6.47, 4.72, 4.09], [9.38, 3.45, 5.07], [4.25, 7.16, 8.99], [6.49, 5.72, 0.88], [5.07, 2.36, 8.15]], "In": [[0.71, 4.4, 2.65], [3.61, 6.96, 1.44], [0.19, 7.6, 1.82], [1.01, 10.6, 0.76], [7.29, 1.63, 3.44], [10.04, 9.81, 4.17], [8.51, 6.71, 3.62], [3.8, 6.46, 5.0], [4.29, 0.74, 5.27], [1.13, 0.01, 7.01], [7.53, 7.4, 9.38], [4.67, 10.61, 1.94], [8.56, 8.19, 6.62]], "O": [[8.64, 10.86, 3.1], [5.09, 6.76, 0.1], [2.35, 3.2, 2.84], [7.53, 9.19, 8.14], [0.66, 0.15, 5.01], [7.97, 6.06, 10.83], [0.81, 9.37, 2.78], [4.33, 8.53, 4.6], [10.79, 6.15, 9.84], [9.7, 3.43, 8.55], [3.15, 10.76, 0.06], [6.22, 9.05, 2.33], [3.8, 7.22, 7.02], [5.65, 1.5, 6.65], [1.99, 7.53, 4.42], [3.01, 0.14, 3.54], [4.59, 9.03, 8.74], [9.13, 8.27, 2.33], [0.7, 6.76, 7.36], [6.67, 0.71, 1.34], [6.77, 5.96, 2.71], [4.21, 1.8, 1.49], [5.76, 0.23, 3.89], [9.64, 0.25, 0.3], [5.96, 9.82, 6.1], [3.11, 3.95, 0.19], [10.62, 6.06, 3.39], [5.66, 3.13, 3.65], [9.99, 8.67, 8.51], [8.17, 2.04, 5.41], [1.63, 6.06, 1.38], [8.91, 10.21, 5.98], [3.36, 8.87, 2.0], [8.15, 2.66, 10.68], [3.17, 10.31, 6.48], [0.08, 3.04, 4.17], [2.57, 6.78, 9.73], [5.53, 5.36, 5.54], [0.03, 3.89, 0.74], [1.31, 4.15, 8.59], [10.41, 4.74, 6.13], [10.04, 7.86, 5.16], [5.8, 3.98, 1.04], [1.19, 1.73, 10.34], [5.27, 2.04, 9.94], [10.44, 0.56, 8.41], [1.77, 9.61, 8.58], [4.01, 5.56, 2.97], [7.79, 0.98, 8.46], [8.65, 2.87, 2.5], [2.92, 2.3, 5.27], [0.64, 8.68, 0.1], [7.35, 7.9, 4.87], [2.17, 5.1, 5.46], [0.5, 1.24, 2.12], [3.37, 1.3, 8.56], [5.84, 6.38, 8.5], [7.92, 9.19, 10.6], [8.22, 4.81, 4.63], [1.04, 2.14, 7.06], [6.64, 3.59, 8.05], [4.11, 3.91, 7.61], [8.51, 6.34, 7.74]], "Sn": [[7.93, 9.82, 1.57], [3.24, 1.97, 10.55], [0.87, 7.9, 9.1], [1.52, 1.61, 3.87], [0.58, 6.43, 5.36], [2.33, 3.59, 6.73], [9.79, 2.18, 1.08], [4.2, 3.66, 2.29], [10.2, 5.33, 8.05], [9.0, 10.28, 9.24], [1.5, 5.0, 10.45], [7.36, 0.41, 6.57]]}}, "density": {"method": "The volume that VASP's r²SCAN+rVV10 gave after the learned potential's quench.", "known_error": "It was 4% from the measured density (root mean square) in 45 oxide glasses and dense films.", "g_per_cm3": 6.26}, "thermal_conductivity": {"method": "Calculated by the harmonic theory of Allen and Feldman, in r²SCAN+rVV10 without spin, by our plane-wave PAW DFT code. That relaxed the cell's atoms again at its volume, to 0.003 eV/Å, and found its force constants by perturbation theory, at 500 eV and Γ. They were interpolated to 4×4×4 wavevectors, with the long-ranged forces of the Born charges. A mode's diffusivity sums its couplings to the others by the heat flux, and we gave that sum's delta function a Gaussian's standard deviation of 1 meV, which is four spacings of the lower half of the modes. The modes have Bose–Einstein statistics, and the structure is frozen at every temperature. Anharmonicity, the long free paths of sound waves, any electrons' heat and a film's interfaces are left out.", "known_error": "It usually reads low, and it failed its check on films. For about 55 bulk oxide glasses at room temperature, it gave a median 0.8 of the measured value, and 0.65 to 1.1 for eight in ten. About a quarter of those were measured as diffusivities, which we multiplied by our own heat capacities. For 19 oxide and nitride films the median was 0.8 too, but that range was 0.5 to 1.6, and it predicted the changes between one laboratory's films no better than assuming none. In–Zn and In–Ga–Zn oxides read 0.45 to 0.75, and no oxide of Hf or Zr could be checked. Other temperatures are nearly unchecked, and the cold values can be much lower still, as Si₃N₄'s was at 100 K.", "at_300_k_w_per_m_k": 0.81, "along_x_y_and_z_at_300_k_w_per_m_k": [0.791, 0.821, 0.817], "by_temperature_w_per_m_k": {"100 K": 0.45, "150 K": 0.594, "200 K": 0.693, "250 K": 0.761, "300 K": 0.81, "400 K": 0.869, "500 K": 0.902, "600 K": 0.921}}, "dielectric_response": {"method": "Perturbation theory in r²SCAN+rVV10 by our DFT code, on a shifted 2×2×2 mesh, with the ions' part from the harmonic modes at Γ. One soft mode can dominate that part in a cell.", "known_error": "These weren't themselves checked against measurements. In 356 oxide cells both constants were a median 2% above those of a method in VASP, whose static constant erred by about 25% against measured oxides. That one was 1.6 to 1.8 times too high for five of nine films with much La or Zr, and only 0.4 to 0.6 of the four highest measured constants, those of Nb₂O₅, SrTa₂O₆, LaLuO₃ and a bismuth borate.", "electronic_dielectric_constant": 4.11, "static_dielectric_constant": 16.5, "mean_born_charges_e": {"Ga": 3.0, "In": 3.28, "O": -2.07, "Sn": 4.07}}, "run_times": ["r²SCAN+rVV10 relaxation, perturbation theory with a field and Allen–Feldman sums in our DFT code (101 atoms): 679 s on 16 vCPUs (AMD EPYC)."]}